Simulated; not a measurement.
{"material": "amorphous Sb₃₁As₁₉Se₅₀", "family": "infrared chalcogenide glasses", "design": {"base": "Se", "second": "As", "second_percent": 19, "third": "Sb", "third_percent": 31, "fourth": null, "fourth_percent": 0}, "nominal_atomic_percent": {"As": 19.0, "Sb": 31.0, "Se": 50.0}, "method": "A learned potential (a NEP) cooled 6 melts of about 100 atoms (starting temperature 1200 K) at 0.7 K/ps, under 0.3 GPa, and another, PET-MAD, annealed them. r²SCAN+rVV10 then relaxed each glass's atoms and volume at 0 K. The melts were cooled under a load, which was chosen to bring six trial glasses near their measured densities. So fast a quench leaves more disorder than a real glass has, and the composition may really crystallise or unmix. VASP then calculated the cells in r²SCAN+rVV10 at one k-point, without spin. A cell counts as relaxed if no force is over 0.15 eV/Å. A learned potential proposes how the ions follow a strain or a field, and directions in which it slides are pinned. That can leave one cell's modulus a fifth too high. The moduli are Voigt's averages, an upper bound. Neighbours are counted within 0.4 Å of the sum of their covalent radii but not across four-membered rings, and their means are over the atoms. The mean bond length averages each kind of bond's median. The formation energy is from the elements' crystals and molecules, whose runs had their own cutoff and k-meshes, with no correction. The electrons' responses are plain r²SCAN's. The spectrum is of independent electrons on a finer mesh, with the empty bands raised by HSE06's shift. Tauc's line is fitted where α is 100,000 to 400,000 per cm. The index is at 1550 nm, from that spectrum alone. The index leaves out the defects' absorption, below the Tauc gap or under 0.25 eV in r²SCAN. A nearly gapless cell's index can be a fifth from the others'.", "check_against_measurements": {"summary": "Against measurements on chalcogenide films and glasses, this method's mean error, and its root-mean-square error in a change, were: density 3% low and 4% (32 cases, and 1 with no value); Young's modulus 14% low and 20% (32 cases); index 7% high and 11% (18 cases); dielectric constant κ 4% high and 24% (8 cases, and 2 with no value); Tauc gap 22% low and 29% (27 cases). Over amorphous materials of all sorts, they were 1% high and 2% for 50 bond lengths, and 1% high and 13% for 53 coordination numbers. Between like materials the Tauc gap did no better than predicting no change. There were too few cases to judge dielectric constant κ. No formation energy or thermal conductivity was compared.", "properties": {"density": {"bar": "met", "least_change_taken_as_resolved": "10%"}, "Young's modulus": {"bar": "missed, with an error in a change of 20%, against a bar of 13% and 44% for predicting no change", "least_change_taken_as_resolved": "22%"}, "refractive index": {"bar": "missed, with an error in a change of 11%, against a bar of 3.5% and 22% for predicting no change", "least_change_taken_as_resolved": "13%"}, "mean bond length": {"bar": "missed, with an error in a change of 2.7% among films, against a bar of 2% and 22% for predicting no change", "least_change_taken_as_resolved": "4%"}, "mean coordination number": {"bar": "missed, with an error in a change of 13% (15% among films), against a bar of 10% and 69% for predicting no change", "least_change_taken_as_resolved": "17%"}}, "failed": {"Tauc gap, between like materials": "an error in a change of 29%, against a bar of 9% and 24% for predicting no change"}}, "remarks": ["Tauc's line is fitted to the cells' mean r²SCAN spectrum of independent electrons, raised by that much, where α is 100,000 to 400,000 cm⁻¹."], "density_g_per_cm3": {"mean": 5.061, "standard_error": 0.015, "cells": 6}, "youngs_modulus_gpa": {"mean": 18.043, "standard_error": 1.035, "cells": 6}, "refractive_index": {"mean": 3.47, "standard_error": 0.061, "cells": 4}, "static_dielectric_constant": {"mean": 29.018, "standard_error": 9.667, "cells": 2}, "tauc_gap_ev": {"mean": 1.108, "standard_error": 0.06, "cells": 4}, "mean_coordination": {"mean": 2.593, "standard_error": 0.007, "cells": 6}, "mean_bond_length_angstrom": {"mean": 2.599, "standard_error": 0.003, "cells": 6}, "formation_energy_ev_per_atom": {"mean": -0.101, "standard_error": 0.004, "cells": 6}, "reuss_lower_bound_on_youngs_modulus_gpa": 16.036, "neighbours": {"As": {"As": {"number": 1.281, "median_distance_angstrom": 2.487}, "Sb": {"number": 0.632, "median_distance_angstrom": 2.718}, "Se": {"number": 1.14, "median_distance_angstrom": 2.422}}, "Sb": {"As": {"number": 0.387, "median_distance_angstrom": 2.718}, "Sb": {"number": 0.14, "median_distance_angstrom": 2.986}, "Se": {"number": 2.634, "median_distance_angstrom": 2.635}}, "Se": {"As": {"number": 0.433, "median_distance_angstrom": 2.422}, "Sb": {"number": 1.633, "median_distance_angstrom": 2.635}}}, "spectrum": {"note": "Near and below the gap it includes the defect states that so fast a quench leaves.", "photon_energy_ev": [0.1, 0.6, 1.1, 1.6, 2.1, 2.6, 3.1, 3.6, 4.1], "epsilon_2": [0.0, 0.012, 1.395, 3.519, 7.386, 10.909, 13.075, 13.99, 13.388]}, "notes_on_the_results": {"remarks": ["Cell 1 gave no response to a field. The electrons didn't reach self-consistency.", "Cell 2 gave no response to a field. Its Born charges missed their sum rule by over 0.1 e an atom, as a stalled run's can, and it is left out.", "HSE06's highest filled and lowest empty levels at Γ, which may be a defect's, lie 0.91, 1.50, 0.95, 0.74 eV apart in the cells. It puts the six levels on each side of the gap 0.37 eV further apart, on average, than r²SCAN does.", "The cells' own indices are 3.450, 3.344, 3.445, 3.633, and those cells' mean density is 5.077 g/cm³."]}, "run_times": ["melt and quench on a learned NEP in LAMMPS, and an anneal on PET-MAD-S 1.6, 6 runs (100 atoms): 1,174 to 1,238 s each on 4 vCPUs (AMD EPYC).", "r²SCAN+rVV10 relaxation in VASP, 6 runs (100 atoms): 496 to 971 s each on 16 vCPUs (AMD EPYC, Intel Xeon).", "r²SCAN response to a field in VASP, with no result: 7,805 s on 16 vCPUs (AMD EPYC).", "r²SCAN+rVV10 elastic constants in VASP, 6 runs (100 atoms): 803 to 1,660 s each on 16 vCPUs (AMD EPYC, Intel Xeon).", "HSE06 levels in VASP, 4 runs (100 atoms): 184 to 259 s each on 16 vCPUs (AMD EPYC, Intel Xeon).", "r²SCAN optical spectrum in VASP, 4 runs (100 atoms): 326 to 709 s each on 16 vCPUs (AMD EPYC, Intel Xeon).", "r²SCAN response to a field in VASP, 3 runs (100 atoms): 2,369 to 5,423 s each on 16 vCPUs (AMD EPYC).", "r²SCAN+rVV10 force constants in VASP, 2 runs (100 atoms): 529 to 583 s each on 16 vCPUs (AMD EPYC)."]}